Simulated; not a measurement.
{"formula": "La3Pd2PtSn3", "space_group": "P-62m", "property": "plasma frequency and Fermi velocity", "method": {"name": "r²SCAN", "program": "The DFT code and BoltzTraP2 26.3.1", "known_error": "In our tests on 28 metals, its plasma frequencies missed the measured ones by 13% in the median and were mostly too high, most of all in the magnets Fe and FeSn, at 1.7 and 2.6 times the measured."}, "notes": ["BoltzTraP2 interpolated the bands from 228 irreducible k-points. The sums over the Fermi surface are at 300 K, without spin–orbit coupling. The plasma frequency is Drude's, unscreened. All electrons are taken to have one mean free path λ, which isn't calculated. Correlations that make electrons heavier are left out."], "structure": {"cell": {"a": 7.709, "c": 4.195}, "sites": [["La", "3f", 0.4127, 0, 0], ["Pd", "2d", "1/3", "2/3", 0.5], ["Pt", "1a", 0, 0, 0], ["Sn", "3g", 0.7526, 0, 0.5]], "relaxed_in": "r²SCAN", "starting_structure": "a calculated one from the Open Quantum Materials Database"}, "values": {"plasma_frequency_eV": 1.91, "rms_fermi_velocity_1e5_m_per_s": 3.8, "resistivity_times_mean_free_path_1e-16_ohm_m2": 52.5, "lowest_plasma_frequency_eV": 1.43, "highest_plasma_frequency_eV": 2.63, "resistivity_times_mean_free_path_along_best_axis_1e-16_ohm_m2": 28.0, "resistivity_times_mean_free_path_along_worst_axis_1e-16_ohm_m2": 93.0}, "ground_state": {"method": "r²SCAN", "program": "dft", "energy_above_hull_meV_per_atom": 14, "magnetic_order": "none"}, "notes_on_the_results": {"notes": ["The plasma frequency is 1.43 eV in the ab plane and 2.63 along c, with a root mean square of 1.91. On their own k-mesh, these sums have 0.23 states per eV and atom at the Fermi level.", "The resistivity times λ is 93.0 × 10⁻¹⁶ Ω m² in the ab plane and 28.0 along c, with a harmonic mean of 52.5."]}, "run_times": {"this_property": ["r²SCAN single point with band energies (9 atoms, 250 k-points, bands at 42 k-points): 33 s on 4 vCPUs (AMD EPYC).", "r²SCAN single point with band energies, 4 runs (9 atoms, 250 k-points): from 16 s (bands at 108 k-points) to 26 s (bands at 320 k-points) on 16 vCPUs (AMD EPYC), summing to 86 s.", "BoltzTraP2, band interpolation and Boltzmann transport, 3 runs (9 atoms, 6 bands): from 4 s (108 irreducible k-points) to 5 s (42 irreducible k-points) on 4 vCPUs (AMD EPYC), summing to 13 s.", "Together these used 26 vCPU-minutes."]}}